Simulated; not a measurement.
{"formula": "Os2As3P", "space_group": "Pm", "property": "spin–orbit splittings at the band edges", "method": {"name": "r²SCAN with spin–orbit coupling", "program": "dft", "known_error": "In our tests on 11 semiconductors with no atom heavier than tellurium, r²SCAN's split-off energies were typically 5% under the measured ones (in Carrier and Wei, arXiv:cond-mat/0403409), while its gaps are usually too narrow, and its spin splittings have had only one test against measurement (Sakano et al., arXiv:1205.3005)."}, "notes": ["The bands, and so the gap, were made self-consistent with spin–orbit coupling, with no atom moved.", "Coordinates of k are in the reciprocal axes of the conventional cell.", "The remaining notes are on the crystal's structure and ground state.", "With spin–orbit coupling a gap in r²SCAN is usually too narrow, so it needn't be nearer the real one than the gap without."], "values": {"r²SCAN_gap_without_the_coupling_eV": 0.79, "r²SCAN_gap_with_the_coupling_eV": 0.68, "valence_top_at": "near k = (0, 0.17, 0.5)", "conduction_bottom_at": "near k = (0, 0.19, 0)", "valence_spin_splitting_meV": 160, "conduction_spin_splitting_meV": 45}, "structure": {"cell": {"a": 5.345, "b": 3.015, "c": 6.137, "beta": 90.9}, "sites": [["Os", "1a", 0, 0, 0], ["Os", "1b", 0.4817, 0.5, 0.4852], ["As", "1a", 0.1575, 0, 0.629], ["As", "1a", 0.816, 0, 0.3609], ["As", "1b", 0.6492, 0.5, 0.8677], ["P", "1b", 0.3128, 0.5, 0.129]], "relaxed_in": "r²SCAN", "starting_structure": "a calculated one from the Open Quantum Materials Database"}, "ground_state": {"method": "r²SCAN", "program": "dft", "energy_above_hull_meV_per_atom": 11, "magnetic_order": "none"}, "notes_on_the_results": {"notes": ["Without the coupling, neither edge is a threefold level that lies clear of the other bands, so no split-off energy is given.", "Spins at the valence edge: the band's two branches lie 163 meV apart, with their spins roughly along [0 0 1]. The edge is a valley away from the k-points at which time reversal makes them meet, so it has no linear coefficient. Of such points the band comes nearest to the edge at Γ, 144 meV lower, near which its branches part by 2αk, with α of 0.23 eV Å along [0 1 0], 0.13 roughly along [1 0 −1], and next to nothing at right angles to both.", "Spins at the conduction edge: the band's two branches lie 45 meV apart, with their spins roughly along [1 0 3]. The edge is a valley away from the k-points at which time reversal makes them meet, so it has no linear coefficient.", "The remaining notes are on the crystal's structure and ground state.", "At its size, the gap in r²SCAN is typically 20 to 40% too narrow, by our tests, and can be under half the real one."]}, "run_times": {"this_property": ["r²SCAN+SOC single point with band energies (6 atoms, 150 k-points, with a search for the band edges over many further k-points): 22 s on 16 vCPUs (Intel Xeon)."]}}